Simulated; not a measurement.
{"fragment": "CCN", "formula": "C2N", "face": "CsCl-type RuSi(110)", "about": "Part of a survey of atoms and small clusters of C, B, Si and P, some with N or O, which a precursor or co-reactant might leave in the thermal atomic layer deposition of RuSi on itself. The slab was cut from the crystal at rev-vdW-DF2's lattice (a = 2.931 Å), and is 6.3 Å thick, with its lowest 50% of atoms held and Ru and Si outermost. In rev-vdW-DF2 it had the lowest surface energy of 8 endings of 5 low-index faces that aren't polar, each in its smallest cell, at chemical potentials midway between those of the film's equilibria with its two neighbouring solids. In rev-vdW-DF2's tests of this slab with Cl, CO and an adatom, a finer k-mesh than the energies' moved an energy of adsorption by up to 0.03 eV (1.5%), a wider cell (where the site was the same) by 0.02 eV (1.1%), and more held layers by 0.04 eV (2.2%), where the percentages are of those energies' mean size. The film is taken to be this form of the crystal, though it may grow in another, or be amorphous.", "method": "Plane-wave PAW DFT. rev-vdW-DF2 made the structures and vibrations, from starts that learned potentials proposed, and r²SCAN+rVV10, optB88-vdW and RPBE are single points on those structures. optB88-vdW is close kin to rev-vdW-DF2, so their agreement shows little, and RPBE has no dispersion, so it binds large fragments too weakly. A star marks what is adsorbed. Each fragment is alone in its cell on a clean face, where a film that grows is crowded and rough. Energies are electronic, with no zero-point energy unless they say so. The slab is Ru32Si32, with its lowest 32 atoms held, in a cell of 0.97 nm² by 22.5 Å, with a dipole correction. Its k-mesh is 2×2 shifted for structures and 3×3 for energies, which are extrapolated from a Gaussian smearing of 0.2 eV. Each energy had a search for lower electronic states. rev-vdW-DF2's also tested for a magnet, and the other methods have spin only where it found one. Free molecules and solids were relaxed in rev-vdW-DF2 too, in cells and meshes of their own, and each method has one cutoff for them and the slab. Atoms count as bonded within 1.22 times the sum of their covalent radii plus 0.1 Å, and hollows of different stacking aren't told apart. Wavenumbers are with the slab held still, so by the reduced mass the stretch of a bond to one of its atoms is too low, by up to about half where that atom is much the lighter.", "search": "The learned potential PET-MAD relaxed 112 starts, which were made by docking it at random sites. It then tried 64 changes to the lowest. Another learned potential relaxed 144 more starts. DFT relaxed 3 of the proposed structures.", "known_errors": ["Against 9 binding energies of H, O and small molecules on Ru, Rh and Ir, derived from measurements, the mean absolute error was 0.33 eV (29% of the mean size) in rev-vdW-DF2, 0.49 (43%) in r²SCAN+rVV10, 0.33 (29%) in optB88-vdW and 0.29 (25%) in RPBE. In rev-vdW-DF2, all of them were too strong. RPBE's error is mostly that of NH₃ and two alkanes, which it binds too weakly or not at all. In rev-vdW-DF2, 7 differences between them of over 0.2 eV (0.61 on average) were 25% off, and 100% had the right sign. So rev-vdW-DF2 missed our pass mark (0.2 eV and 25%, with differences under 50% off and 85% right in sign). Trends between faces are barely tested. No measured case had a halogen, a precursor or a large ligand, or was on Mo or a compound.", "No measured case had B, Si, P, a bare cluster or a C–C scission, and the error in an energy of formation grows with each atom.", "A random 75 early fragments were searched again, about three times as hard and from another seed. In rev-vdW-DF2 that found a state over 0.1 eV lower (3% of a mean formation energy) in 6 of them, by at most 0.8 eV. The larger ones among them had had about 50 to 65 starts on PET-MAD, where later ones have 112."], "formation_energy_eV": {"reaction": "2 CH4(g) + NH3(g) → CCN* + 5.5 H2(g)", "rev-vdW-DF2": 4.54, "r²SCAN+rVV10": 5.1, "optB88-vdW": 4.42, "RPBE": 5.22, "range": "0.80 eV, 17% of their mean size (0.68 eV without RPBE)", "signs": "agree"}, "in_rev-vdW-DF2": {"bonded": "C to 2 Ru and 1 Si", "bonds_to_the_slab_Å": {"C1–Si(s)": [1.83], "C1–Ru(s)": [2.1, 2.1]}, "own_bonds_Å": {"C1–C2": 1.39, "C2–N3": 1.17}, "bader_charge_e": -1.2, "bader_charges_e": {"C1": -0.95, "C2": 0.82, "N3": -1.07}, "work_function_eV": {"clean": 5.14, "with_it": 6.16}, "d_band_centre_of_the_bonded_atoms_when_clean_eV": -1.33, "largest_move_of_a_slab_atom_Å": 0.31, "wavenumbers_cm-1": "56 66 302 337 402 500 635 1132 2137", "poses_and_their_eV_above_it_on_the_structures_mesh": [["C to 2 Ru and 1 Si", 0.0], ["C to 2 Ru and 2 Si", 0.31]], "structure_Å": "C1 0.00 0.00 1.06; C2 0.15 -0.10 2.44; N3 0.30 -0.21 3.60; Si(s) -1.24 0.88 0.04; Ru(s) -0.04 -1.75 -0.11; Ru(s) 1.64 0.62 -0.11"}, "run_times": ["a search for a fragment's poses with the learned potential PET-MAD (67 atoms): 344 s on 16 vCPUs (AMD EPYC).", "relaxations with a learned potential, and not DFT (67 atoms): 18 s on one shared H100.", "rev-vdW-DF2 relaxation of a slab, 4 runs (64 to 67 atoms): 22 to 70 s each on 16 vCPUs (AMD EPYC, Intel Xeon).", "rev-vdW-DF2 single point on a slab, with a search for lower electronic states, 3 runs (64 to 67 atoms): 13 to 446 s each on 16 vCPUs (AMD EPYC, Intel Xeon).", "r²SCAN+rVV10 single point on a slab, with a search for lower electronic states, 2 runs (64 to 67 atoms): 57 to 101 s each on 16 vCPUs (AMD EPYC).", "optB88-vdW single point on a slab, with a search for lower electronic states, 2 runs (64 to 67 atoms): 25 to 55 s each on 16 vCPUs (AMD EPYC, Intel Xeon).", "RPBE single point on a slab, with a search for lower electronic states, 2 runs (64 to 67 atoms): 15 to 25 s each on 16 vCPUs (AMD EPYC).", "rev-vdW-DF2 force constants of an adsorbate by finite differences in the DFT code (67 atoms): 268 s on 16 vCPUs (Intel Xeon)."]}